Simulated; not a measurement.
{"defect": "a vacancy of As", "passivant": "N", "place": "0.7 Å into the GaAs from interface 1, the upper As-terminated (001) face of GaAs under Al₂O₃", "stack": "Al₂O₃ on As-terminated GaAs(001)", "series": ["the passivants of one As vacancy (at As103, a vacancy of As) in a stack of Al₂O₃ on As-terminated GaAs(001), by the passivant"], "model": "The clean cell has 242 atoms and is 11.3 × 11.3 Å in the plane. It repeats 19 Å of GaAs and 12 Å of amorphous Al₂O₃, with no vacuum. The cell is a periodic stack of 19 Å of GaAs(001), at its own r²SCAN lattice in the plane, and 12 Å of amorphous Al₂O₃, of about 3.1 g/cm³. The channel's two faces have 12 As–Al and 4 As–H bonds, and 4 As–As between their own atoms. The film has just enough oxygen to close every shell. The learned potentials NEP89 and PET-MAD melted the film and cooled it over about 110 ps, with restraints that kept the faces' chosen bonds, the layers and a small dipole, and kept it from crystallising. It was chosen from several such quenches for a clean gap and a weak field in the channel, in r²SCAN. r²SCAN made and undid 24 defects in it, to let it settle, and relaxed its atoms and its period. A real interface has many local structures, and this is only one model. Its faces' As was allowed to bond to the film's metal but not to O, which sets a large dipole. Eight As atoms there are threefold. In HSE06 the film's bands, and probably its defects' levels with them, lie 1.0 eV lower against the channel than on a cation-terminated (001) face, and the barrier for electrons is 0.4 eV in place of 1.4. Measured barriers are nearer the latter.", "method": "Plane-wave PAW DFT in our DFT code, with waves that fade out about a cutoff of 510 eV and end at 561, the one k-point (¼, ¼, ¼) and 0.01 eV of Gaussian smearing. The meta-GGA r²SCAN and the screened hybrid HSE06 each relaxed all the atoms, at a fixed lattice. The learned potential PET-MAD, which knows no charge, relaxed 80 starts of the bare defect and 48 with the passivant, and proposed their forms. Rough neutral single points, and then the relaxed states' orbitals, suggested which charges could be stable with the Fermi level between about -1.6 and 1.5 eV on HSE06's scale below. No charge past ±4 was tried, nor past ±2 in a cell that differs from the clean one only by an O atom or an added H. r²SCAN relaxed the likeliest forms, and any that were built by rule, with the charge +3, +2, +1, 0, −1, −2, −3 or −4 when bare and +2, +1, 0, −1 or −2 with the passivant. In each charge that the bare defect or the passivated one held, it also relaxed any new form among the lowest two that another learned potential found from those forms and 32 or more distortions. For the bare and the passivated defect that search had two rounds, whose starts and forms are counted together, repeats included. The second had more and other distortions, and handed up to twice as many forms to r²SCAN. HSE06 relaxed the lowest of them, and further starts. Each charge's lowest state was then solved again with a free spin and a search for lower electronic states. A charge counts only if it stays at the defect, and its periodic images are removed by this study's own solution of Komsa and Pasquarello's model for layered dielectrics. The single points are only of the charges that HSE06 holds. So small a cell can't show a shallow level. A layer's band edges are calculated apart, in the same functional on a k-mesh, and lined up by the potential at its inner atoms. They are the bulk material's, and lack a thin layer's confinement, though a monolayer's are those of the lone sheet. A crystal's have r²SCAN's shift from spin–orbit coupling, which nothing else has, and a glass's lie in the tails of its bands. No energy has vibrations or temperature.", "known_errors": "Against 10 measured activation energies of H₂'s reaction with dangling bonds and of the H's loss, with zero-point terms, HSE06 was 0.35 eV off on average (16% of their size). That missed our marks, but beat predicting no change between like cases. The others' mean misses were: HISS 0.36 eV (17%), r²SCAN 0.39 eV (18%). At the Si and Ge of a channel, its barriers counted from H₂ in the gas were on average 0.33 eV too low (21%), and its energies to free an H atom 0.48 eV too high (18%). Some of the measured barriers count from H₂ dissolved in the oxide, which could move that first error by 0.1 eV (6%) either way. Those are all in Si, SiGe, SiC or SiO₂, and no other material's, passivant's or step's energy was checked. r²SCAN's anharmonic X–H stretches were on average 2.6% from 12 measured ones, some of them on free surfaces. That failed our check, as it did no better between like cases than predicting no change. Against 10 measured levels of dangling bonds at Si and SiC under SiO₂, HSE06 was 0.58 eV off on average (28% of the gap). That failed our check, as it did no better between like cases than predicting no change. On Si its +1/0 levels were on average 0.31 eV too low (28%), and its 0/−1 levels 0.13 eV too high (12%). On SiC those of a C adatom over a second-layer C, which may not be the measured centre, were 2.01 eV too high (62%). Against 46 measured levels of main-group defects in bulk crystals, placed in the middle of such stacks' channels, HSE06 gave a value for 43, and was 0.13 eV off on average (7% of the gap). That missed our marks, but beat predicting no change between like cases. Against 24 measured levels of transition metals placed likewise, HSE06 was 0.18 eV off on average (13% of the gap). That passed our check. Against 9 measured levels in insulators, which are less surely assigned, HSE06 gave a value for 7, and was 0.54 eV off on average (8% of the insulator's calculated gap), mostly too low. That missed our marks, but beat predicting no change between like cases. Against 36 measured valence offsets at insulators, HSE06 was 0.73 eV off on average (36% of their size), mostly too low. That missed our marks, but beat predicting no change between like cases. HSE06's isotropic hyperfine couplings were a median of 22% from 9 measured ones. That missed our marks, but beat predicting no change between like cases. This stack's HSE06 barrier for holes from GaAs into amorphous Al₂O₃, as a mean over its interfaces, is 1.01 eV (36%) over the median of 3 laboratories' measurements, which span 0.7 eV. This stack's HSE06 barrier for electrons from the valence edge of GaAs into amorphous Al₂O₃, as a mean over its interfaces, is 1.87 eV (54%) under the median of 2 laboratories' measurements. A 4×4 k-mesh moved r²SCAN's formation energies of seven defects by up to 0.03 eV (about 1%) in a stack on Si that is 12 Å wide, and a Si vacancy's by 0.18 eV (about 5%) in one of 11 Å. The search for forms had one round unless the method says two, and it can miss a lower one, above all in a glass. After one round, a harder search put some charge over 0.1 eV lower in r²SCAN in 18 of 70 random defects, by 0.55 eV on average (19% of those formation energies) and up to 1.3. After two, a third round did so in 8 of 50 others, by 0.47 eV on average (23% of those formation energies) and up to 1.0. A state with fewer than two unpaired electrons had our DFT code's light search for lower electronic states, and its standard one lowered none of 180 such states. In 139 defects, VASP's r²SCAN levels on the same structures differed by 0.02 eV on average (0.8% of the first layer's HSE06 gap). In 73 cases drawn at random, a wider search from another seed found a passivated form over 0.1 eV lower in r²SCAN for 21, by up to 3.44 eV (74% of its binding energy). In 69 cases, VASP's r²SCAN binding energy on the same structures differed by 0.03 eV on average (0.5%).", "notes": ["At a level outside the gap of GaAs, one of the two charges would in time give its carrier to those bands. It stays at the defect here, since this thin cell's gap is wider or its own atoms hold it.", "Bare: In HSE06's charge +1, 0 and −1 a neighbouring Ga has moved into the vacant site and left its own, which makes another defect. So a level between such a charge and another joins two different defects.", "Bare: In HSE06 these atoms have left their sites in the clean stack, by up to 2.4 Å: in charge +1, 0 and −1, As98. The energies and levels of such a charge include that rearrangement.", "Bare: In charge +1 the atoms ended in different forms in HSE06 and r²SCAN, so part of their difference is one of structure.", "Bare: In r²SCAN charge +1 has another spin than in HSE06."], "conventions": "Edges, levels and orbitals count from each functional's own valence edge of GaAs, where that layer comes nearest to the bare defect. A built-in field makes that edge vary with depth, which moves any energy that changes the charge. A binding energy is what it takes to remove the passivant, and a reaction energy is negative where passivation gives energy off. An energy at an edge or at mid-gap has the Fermi level there in GaAs, and each defect in its lowest held charge. Atoms keep their numbers in the clean stack, added ones follow those, and z runs across the layers. Each near atom is at its periodic image nearest the defect, so a bond may cross the cell's edge. An IAO charge is an atom's charge in our DFT code's intrinsic atomic orbitals.", "band_edges_eV": {"HSE06": {"GaAs": {"valence": 0.0, "conduction": 1.25}, "amorphous Al₂O₃": {"valence": -3.98, "conduction": 1.46}}, "HISS": {"GaAs": {"valence": 0.0}, "amorphous Al₂O₃": {"valence": -4.58, "conduction": 1.93}}, "TASK": {"GaAs": {"valence": 0.0, "conduction": 1.56}, "amorphous Al₂O₃": {"valence": -3.7, "conduction": 2.41}}, "r²SCAN": {"GaAs": {"valence": 0.0, "conduction": 0.85}, "amorphous Al₂O₃": {"valence": -3.34, "conduction": 1.03}}, "G₀W₀ from HSE06, in the bulk crystal, on HSE06's scale, with no like correction to the defect's levels": {"known_error": "G₀W₀'s edges aren't shown to be better than the hybrids'. It has no vertex terms or vibrations, its gap of Si is 1.41 eV, or 26% over the 1.12 measured at room temperature, and a start from r²SCAN made seven crystals' gaps 6 to 15% narrower.", "GaAs": {"valence": -0.58, "conduction": 0.91}}}, "binding_energy_eV": {"against a free N atom": {"with both in charge +1": {"HSE06": 6.69, "r²SCAN": 6.76}, "with both in charge 0": {"HSE06": 6.78, "HISS": 6.6, "r²SCAN": 6.79}, "at the valence edge": {"HSE06": 6.78, "r²SCAN": 6.79}, "at mid-gap": {"HSE06": 6.53, "r²SCAN": 6.53}, "at the conduction edge": {"HSE06": 5.9, "HISS": 5.5, "r²SCAN": 6.1}}}, "effect on the gap of GaAs": {"bare, it has a deep level in the gap; with the passivant, it is neutral across the gap": ["HSE06", "TASK", "r²SCAN"], "bare, it has a deep level in the gap; with the passivant, it has a deep level in the gap": ["HISS"]}, "lowest_held_charges_as_the_Fermi_level_rises_through_that_gap": {"bare": {"HSE06": ["0", "−1"], "HISS": ["+1", "0", "−1"], "r²SCAN": ["0", "−1"]}, "passivated": {"HSE06": ["0"], "HISS": ["+1", "0"], "TASK": ["0"], "r²SCAN": ["0"]}}, "charge_transition_levels_eV": {"bare": {"0/−1": {"HSE06": 0.37, "HISS": 0.53, "TASK": 0.1, "r²SCAN": 0.16}}, "passivated": {"+1/0": {"HSE06": -0.11, "HISS": 0.08, "TASK": -0.17, "r²SCAN": -0.26}}}, "agreement_of_the_functionals": {"spread_of_the_binding_energy_at_mid-gap": "0.22 eV, or 3% of HSE06's binding energy", "all_give_the_reaction_with_the_elements_one_sign": true}, "bare_at_mid-gap_in_HSE06": [{"charge": "−1", "net_spin_moment_mu_B": 0, "atoms": [{"atom": "Al192", "bonds_angstrom": {"O218": 1.789, "O164": 1.897, "O189": 1.981, "Ga95": 2.444}, "bond_angles_degrees": [82.2, 101.4, 110.5, 113.2, 116.5, 127.9], "iao_charge": 0.98, "iao_charge_in_the_clean_stack": 1.11}, {"atom": "Al213", "bonds_angstrom": {"O168": 1.789, "O126": 1.883, "As102": 2.479, "Ga95": 2.48}, "bond_angles_degrees": [81.9, 100.1, 102.3, 112.8, 121.1, 128.0], "iao_charge": 0.74, "iao_charge_in_the_clean_stack": 0.83}, {"atom": "Ga96", "bonds_angstrom": {"Ga95": 2.426, "As104": 2.465, "As87": 2.525, "As88": 2.531}, "bond_angles_degrees": [90.4, 104.3, 108.1, 108.7, 115.4, 126.0], "iao_charge": 0.04, "iao_charge_in_the_clean_stack": 0.12}, {"atom": "Ga95", "bonds_angstrom": {"Ga96": 2.426, "Al192": 2.444, "As98": 2.476, "Al213": 2.48}, "bond_angles_degrees": [85.5, 100.5, 107.0, 114.7, 119.4, 120.3], "iao_charge": -0.53, "iao_charge_in_the_clean_stack": 0.09}, {"atom": "As84", "bonds_angstrom": {"As98": 2.473, "Ga76": 2.475, "Ga79": 2.49, "Ga92": 2.513}, "bond_angles_degrees": [105.4, 106.1, 106.4, 108.6, 112.9, 116.7], "iao_charge": 0.0, "iao_charge_in_the_clean_stack": -0.09}, {"atom": "As85", "bonds_angstrom": {"Ga77": 2.464, "Ga80": 2.478, "As98": 2.479, "Ga94": 2.581}, "bond_angles_degrees": [105.6, 106.6, 108.7, 109.5, 111.8, 114.7], "iao_charge": 0.0, "iao_charge_in_the_clean_stack": -0.09}, {"atom": "Ga90", "bonds_angstrom": {"As82": 2.393, "As97": 2.407, "As81": 2.414}, "bond_angles_degrees": [108.7, 115.8, 131.0], "iao_charge": 0.22, "iao_charge_in_the_clean_stack": 0.07}, {"atom": "As98", "bonds_angstrom": {"As84": 2.473, "Ga95": 2.476, "As85": 2.479}, "bond_angles_degrees": [102.1, 102.4, 106.0], "iao_charge": -0.01, "iao_charge_in_the_clean_stack": -0.16}], "distances_across_the_defect_angstrom": {"Ga96–Ga95": 2.43, "Al192–Ga95": 2.44, "Al213–Ga95": 2.48, "Al192–Al213": 3.34, "Al213–Ga96": 3.77, "Al192–Ga96": 4.1}, "new_bonds_angstrom": {"As84–As98": 2.47, "As85–As98": 2.48, "Ga95–Ga96": 2.43, "Ga95–Al192": 2.44, "Ga95–Al213": 2.48}, "broken_bonds_angstrom": {"As84–Ga95": 3.86, "As85–Ga95": 3.85, "Ga90–As98": 4.24, "As98–As99": 4.55, "Al180–O194": 2.63, "O215–Al223": 2.64}, "largest_move_of_a_host_atom_angstrom": {"within 5 Å": 2.42, "beyond": 0.88}, "localised_orbitals": [{"eV": -0.12, "spin": "both", "filling": 1.0, "share_on_the_near_atoms": 0.68, "largest_shares": {"As104": 0.14, "Ga95": 0.14, "Ga96": 0.1, "As98": 0.08}}, {"eV": 0.17, "spin": "both", "filling": 1.0, "share_on_the_near_atoms": 0.8, "largest_shares": {"Ga95": 0.22, "Al213": 0.15, "As102": 0.15, "Al192": 0.07}}], "included_correction_for_periodic_images_eV": 0.04}], "passivated_in_HSE06": [{"charge": "+1", "net_spin_moment_mu_B": 1, "atoms": [{"atom": "N243", "bonds_angstrom": {"Al192": 1.84, "Al213": 1.872, "Ga96": 1.937}, "bond_angles_degrees": [103.2, 111.3, 131.5], "iao_charge": -1.02}, {"atom": "As104", "bonds_angstrom": {"Al140": 2.384, "Ga89": 2.442, "Ga96": 2.524}, "bond_angles_degrees": [111.6, 112.8, 135.1], "iao_charge": -0.12, "iao_charge_in_the_clean_stack": -0.35}], "new_bonds_angstrom": {"Ga96–N243": 1.94, "Al192–N243": 1.84, "Al213–N243": 1.87}, "largest_move_of_a_host_atom_angstrom": {"within 5 Å": 0.74, "beyond": 0.25}, "hirshfeld_spins": {"As104": 0.68}, "hyperfine_couplings_MHz": [{"atom": "As104", "isotope": "As-75", "isotropic": 77.3, "principal_values": [-152.7, -150.1, 534.7]}, {"atom": "As88", "isotope": "As-75", "isotropic": 47.0, "principal_values": [37.7, 38.7, 64.5]}, {"atom": "As87", "isotope": "As-75", "isotropic": 39.7, "principal_values": [31.9, 33.2, 53.9]}, {"atom": "As86", "isotope": "As-75", "isotropic": 26.7, "principal_values": [16.8, 17.6, 45.8]}], "localised_orbitals": [{"eV": 0.28, "spin": "down", "filling": 0.0, "share_on_the_near_atoms": 0.66, "largest_shares": {"As104": 0.57}}], "included_correction_for_periodic_images_eV": 0.02}, {"charge": "0", "net_spin_moment_mu_B": 0, "atoms": [{"atom": "N243", "bonds_angstrom": {"Al192": 1.833, "Al213": 1.863, "Ga96": 1.957}, "bond_angles_degrees": [103.5, 110.2, 129.1], "iao_charge": -1.03}], "new_bonds_angstrom": {"Ga96–N243": 1.96, "Al213–N243": 1.86}, "largest_move_of_a_host_atom_angstrom": {"within 5 Å": 0.68, "beyond": 0.26}, "included_correction_for_periodic_images_eV": -0.01, "near_atoms_angstrom": {"N243": [0.0, 0.0, 0.0], "Al192": [-0.82, 0.55, 1.54], "Al213": [1.15, -1.35, 0.58], "Ga96": [0.86, 1.08, -1.39], "O218": [0.41, 0.95, 2.76], "O168": [2.4, -0.67, 1.63], "O164": [-2.17, -0.58, 2.3], "O126": [0.73, -2.34, 2.13], "O189": [-2.24, 1.89], "Al230": [2.25, 0.62, 2.87], "Ga95": [-2.25, -1.85, -2.3], "As104": [2.01, 3.2, -0.87], "As88": [2.3, -0.16, -3.2], "As102": [2.47, -3.14, -0.46], "O186": [1.06, 3.35, 2.11], "As87": [-0.46, 2.5, -3.23], "Al140": [2.67, 3.03, 1.38]}}], "higher_forms_with_the_passivant": {"charge +1": {"r²SCAN": [{"eV_higher": 0.34, "net_spin_moment_mu_B": 1, "new_bonds_angstrom": {"Ga96–N243": 1.9, "O126–Al192": 1.93, "Al192–N243": 1.87, "Al213–N243": 1.85}, "broken_bonds_angstrom": {"O126–Al152": 2.8, "O189–Al192": 3.07}}, {"eV_higher": 0.67, "net_spin_moment_mu_B": 1, "new_bonds_angstrom": {"Ga96–N243": 1.92, "O186–Al192": 1.97, "Al213–N243": 1.88}, "broken_bonds_angstrom": {"O109–Al207": 2.38, "O164–Al192": 3.09, "Al165–O186": 2.83}}]}, "charge 0": {"r²SCAN": [{"eV_higher": 0.03, "net_spin_moment_mu_B": 0, "new_bonds_angstrom": {"Ga96–N243": 1.97, "Al213–N243": 1.87}}, {"eV_higher": 0.19, "net_spin_moment_mu_B": 0, "new_bonds_angstrom": {"Ga95–N243": 2.28, "Ga96–N243": 2.24, "Al192–N243": 1.92, "Al213–N243": 1.94}, "broken_bonds_angstrom": {"O172–Al190": 2.7, "Al180–O194": 2.75, "O215–Al223": 2.69}}, {"eV_higher": 0.36, "net_spin_moment_mu_B": 0, "new_bonds_angstrom": {"Ga96–N243": 1.92, "O126–Al192": 1.94, "Al192–N243": 1.86, "Al213–N243": 1.84}, "broken_bonds_angstrom": {"O126–Al152": 2.77, "O189–Al192": 3.09}}]}}, "charges_tried_and_not_held_with_the_passivant": {"HSE06": {"+2": "the charge or a change of bonds went elsewhere in the stack"}, "r²SCAN": {"+2": "a hole lay in the stack's own filled states, wholly or in part", "−1": "the charge or a change of bonds went elsewhere in the stack", "−2": "an electron lay in the stack's own empty states, wholly or in part"}}, "run_times": ["r²SCAN relaxation in our DFT code, 64 runs (241 to 242 atoms): 143 to 1,394 s each on 16 vCPUs (AMD EPYC, AMD EPYC 9755, Intel Xeon, Intel Xeon 6975P-C, Intel Xeon Platinum 8488C).", "search of the defect's forms with the learned potential PET-MAD, 4 runs (241 to 242 atoms): 315 to 513 s each on 16 vCPUs (AMD EPYC, Intel Xeon).", "r²SCAN single point with a search for lower states in our DFT code, 6 runs (241 to 242 atoms): 100 to 472 s each on 32 vCPUs (AMD EPYC, Intel Xeon).", "r²SCAN rough single points on the proposed forms in our DFT code, 12 runs (241 to 242 atoms): 113 to 379 s each on 16 vCPUs (AMD EPYC, AMD EPYC 9755, Intel Xeon, Intel Xeon 6975P-C).", "relaxations with a learned potential, and not DFT, 14 runs (241 to 242 atoms): 6 to 19 s each on one shared H100.", "HSE06 relaxation in our DFT code (242 atoms): 32 s on one H200.", "HSE06 single point with a search for lower states in our DFT code (242 atoms): 48 s on one H200.", "HSE06 relaxation in our DFT code, 7 runs (241 atoms): 318 to 1,203 s each on 32 vCPUs (AMD EPYC, AMD EPYC 9755, Intel Xeon).", "HSE06 single point with a search for lower states in our DFT code, 4 runs (241 atoms): 1,058 to 1,592 s each on 32 vCPUs (AMD EPYC, Intel Xeon).", "HISS single point with a search for lower states in our DFT code, 4 runs (241 atoms): 974 to 1,603 s each on 32 vCPUs (AMD EPYC, Intel Xeon).", "HISS single point with a search for lower states in our DFT code (242 atoms): 74 s on one H200.", "TASK single point with a search for lower states in our DFT code, 5 runs (241 to 242 atoms): 99 to 322 s each on 32 vCPUs (AMD EPYC, Intel Xeon).", "r²SCAN relaxation in our DFT code, 19 runs (242 atoms): 13 to 33 s each on one H100.", "r²SCAN single point with a search for lower states in our DFT code, 2 runs (242 atoms): 14 to 17 s each on one H100.", "HSE06 relaxation in our DFT code, 3 runs (242 atoms): 25 to 68 s each on one H100.", "HSE06 single point with a search for lower states in our DFT code, 2 runs (242 atoms): 47 to 52 s each on one H100.", "HISS single point with a search for lower states in our DFT code, 2 runs (242 atoms): 63 s each on one H100.", "TASK single point with a search for lower states in our DFT code, 2 runs (242 atoms): 14 to 17 s each on one H100."]}